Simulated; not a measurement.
{"formula": "La4Cd3In", "space_group": "R-3m", "property": "relaxed structure and formation energy", "method": {"name": "r²SCAN", "program": "dft", "known_error": "On alloys and other crystals with few anions or none in our tests, it missed measured formation enthalpies by 0.05 eV per atom and volumes by 1.5% on average. Its competing phases and elements may have used any of our builds. Put on one zero, their energies agreed within 0.13 meV per atom in nine of ten, but about one magnetic run in fifty ended in another state."}, "notes": ["A learned potential took the relaxation's first steps, and DFT finished it. No distortion of lower symmetry was looked for, except any that an order of spins or orbitals brings, so the crystal may be unstable against one.", "The hull is built from a list of measured and predicted phases of these elements, in the same method. Most of those were relaxed by a learned potential and then loosely by DFT, which in a few left the potential's cell as it was.", "The states at the Fermi level are averaged over about 0.1 eV.", "A label such as La1 counts that element's sites, in the structure's order.", "The formation energy is relative to double hcp La, hcp Cd and tetragonal In.", "Our list of phases has no other structure of this formula, so none was compared."], "caution": "Some of these results are doubtful; see the notes after them.", "values": {"formation_energy_eV_per_atom": -0.444, "energy_above_hull_meV_per_atom": 5, "cohesive_energy_eV_per_atom": 3.11, "band_gap_eV": 0.0, "states_at_fermi_level_per_eV_per_atom": 0.94, "unenhanced_sommerfeld_coefficient_mJ_per_K2_per_mol_of_atoms": 2.23, "density_g_per_cm3": 6.83, "volume_Å3_per_atom": 30.63, "magnetic_order": "ferromagnetic", "kind_of_order_is_decided_in_this_method": false, "net_moment_μB_per_formula_unit": 1.91, "dimensions_of_bonding": 3, "is_polar": false, "nearest_neighbours_Å": {"La–Cd": 3.38, "La–In": 3.42}, "neighbours": {"La1": "5 Cd (1 at 3.40, 3 at 3.42 and 1 at 3.45 Å), 3 In at 3.42 Å and 6 La (3 at 3.94 and 3 at 3.95 Å)", "La2": "7 Cd (1 at 3.38 and 6 at 3.41 Å), 1 In at 3.42 Å and 6 La (3 at 3.93 and 3 at 3.94 Å)", "Cd1": "8 La (2 at 3.40 and 6 at 3.41 Å) [cube]", "Cd2": "8 La at 3.38 to 3.45 Å", "In": "8 La at 3.42 Å [cube]"}, "shortest_distances_of_other_pairs_Å": {"Cd–Cd": 3.93, "Cd–In": 3.96}, "lowest_mixture_of_other_formulas": [{"formula": "LaCd", "space_group": "Pm-3m", "share_of_atoms": 0.5, "formation_energy_eV_per_atom": -0.374, "structure_is_from": "the Materials Project"}, {"formula": "La2CdIn", "space_group": "Fm-3m", "share_of_atoms": 0.5, "formation_energy_eV_per_atom": -0.525, "structure_is_from": "the Materials Project"}], "energy_above_that_mixture_meV_per_atom": 5}, "structure": {"cell": {"a": 5.574, "c": 27.315}, "sites": [["La", "6c", 0, 0, 0.1246], ["La", "6c", 0, 0, 0.3746], ["Cd", "3a", 0, 0, 0], ["Cd", "6c", 0, 0, 0.251], ["In", "3b", 0, 0, 0.5]], "relaxed_in": "r²SCAN", "before_relaxation": {"source": "a calculated one from the Alexandria database", "space_group": "R-3m", "cell": {"a": 5.57, "c": 27.344}, "sites": [["La", "6c", 0, 0, 0.1249], ["La", "6c", 0, 0, 0.3749], ["Cd", "3a", 0, 0, 0], ["Cd", "6c", 0, 0, 0.2505], ["In", "3b", 0, 0, 0.5]]}}, "notes_on_the_results": {"notes": ["A rougher run with slight opposed spins ended close enough in energy to parallel spins that those may not be the lowest, so the kind of order isn't decided.", "The relaxed crystal is itself among the listed phases, one from Alexandria.", "DFT often gives a metal weak moments that the real one lacks, so this one's may not be real."]}, "run_times": {"relaxation_and_ground_state": ["The learned potential PET-MAD, first guess at the structure, which DFT may not use (8 atoms): 13 s on 4 vCPUs (AMD EPYC).", "r²SCAN single point, 9 runs (8 atoms): from 5 s (32 k-points, spin-polarised) to 42 s (196 k-points, spin-polarised, light settings) on 4 vCPUs (AMD EPYC), summing to 2.1 min.", "r²SCAN single point, 14 runs (spin-polarised): from 11 s (16 atoms, 98 k-points, light settings) to 4.8 min (32 atoms, 64 k-points, light settings) on 16 vCPUs (Intel Xeon), summing to 10 min.", "r²SCAN relaxation (8 atoms, 196 k-points, spin-polarised, 4 steps): 11 s on 16 vCPUs (Intel Xeon).", "r²SCAN single point with band energies (8 atoms, 392 k-points, bands at 98 k-points, spin-polarised): 26 s on 16 vCPUs (Intel Xeon).", "Together these used 3.1 vCPU-hours."]}}